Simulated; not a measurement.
{"formula": "SrLa2Se4", "space_group": "I-42d", "property": "Pockels effect", "method": {"name": "r²SCAN perturbation theory for χ⁽²⁾, the Raman tensors and the Born charges, and r²SCAN+rVV10 finite displacements for the vibrations at Γ, in a clamped cell at 0 K and at low optical frequency", "program": "The DFT code, with our own scripts for combining those by Veithen, Gonze and Ghosez's formula", "known_error": "In our tests on ten bulk crystals with gaps over 1.5 eV in r²SCAN, a main entry was typically 16% from the measured one and 0.6 to 1.3 times it, but three or four times off against films of AlN and GaN, and other entries were rougher."}, "notes": ["r is in Voigt's notation, with x, y and z along a, b and c. Symmetry gives the entries that aren't listed, and all change sign in the inverted crystal.", "Each largest value is over all polarisations of the light and directions of the field. The field's sense, which isn't given, is the one that makes r positive, and its parts' signs follow that.", "A field E changes the refractive index n by −n³rE/2.", "The remaining notes are on the crystal's structure and ground state.", "The gap in r²SCAN+rVV10 is typically 20 to 30% too narrow, by our tests."], "caution": "The crystal's structure or ground state is in some doubt; see the notes after the results.", "structure": {"cell": {"a": 9.128, "c": 9.099}, "sites": [["Sr", "4a", 0, 0, 0], ["La", "8d", 0.3712, 0.25, 0.125], ["Se", "16e", 0.0751, 0.1743, 0.3056]], "relaxed_in": "r²SCAN+rVV10", "starting_structure": "a calculated one from the Materials Project"}, "values": {"largest_r_pm_per_V": 1.08, "largest_n3r_pm_per_V": 21.8, "largest_n3r_over_the_permittivity_along_the_field_pm_per_V": 1.16, "of_the_largest_r": {"light_polarised": "at θ = 46° from z and φ = 45° from x", "field": "at θ = 77° from z and φ = 45° from x", "electrons_part_pm_per_V": 0.6, "ions_part_pm_per_V": 0.48, "clamped_permittivity_along_the_field": 18.9, "vibrations_that_give_most": [{"frequency_cm-1": 135, "part_pm_per_V": 0.37, "kinetic_energy": "45% on Se, 27% on Sr and 27% on La"}, {"frequency_cm-1": 78, "part_pm_per_V": 0.17, "kinetic_energy": "49% on La, 30% on Se and 21% on Sr"}, {"frequency_cm-1": 144, "part_pm_per_V": 0.15, "kinetic_energy": "89% on Se"}]}, "r_pm_per_V": {"r41": -1.05, "r63": -0.46}, "electrons_parts_pm_per_V": {"r41": -0.55, "r63": -0.54}, "ions_parts_pm_per_V": {"r41": -0.5, "r63": 0.08}, "refractive_indices_for_light_polarised": {"across c": 2.73, "along c": 2.717}}, "ground_state": {"method": "r²SCAN+rVV10", "program": "dft", "energy_above_hull_meV_per_atom": 0, "magnetic_order": "none"}, "notes_on_the_results": {"notes": ["The electrons' response keeps r²SCAN's own gap, which is about 2.3 eV on its k-mesh, though a mesh can miss the band edges. The cell is clamped, as above its acoustic resonances, so the part that a piezoelectric strain adds is left out.", "The product n³r is largest for about the same light and field as r.", "The ratio of n³r to the clamped permittivity along the field is largest for about the same light and field as r.", "The remaining notes are on the crystal's structure and ground state.", "Learned potentials relaxed some other structures of this formula and put them higher, and DFT didn't calculate them, so one may still be lower."]}, "run_times": {"this_property": ["r²SCAN DFPT Raman tensors and χ⁽²⁾ with their ground state (14 atoms, 3×3×3 k-mesh, further k-points of its own for the field's response): 7.3 min on 16 vCPUs (AMD EPYC).", "r²SCAN+rVV10 finite-difference Γ-point phonons with their ground state (14 atoms, 45 k-points): 99 s on 16 vCPUs (AMD EPYC).", "r²SCAN DFPT permittivity and Born charges with their ground state (14 atoms, 45 k-points, further k-points of its own for the field's response): 33 s on 16 vCPUs (Intel Xeon).", "Together these used 2.5 vCPU-hours."]}}